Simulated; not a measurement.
{"material": "amorphous Sn₆₆Al₂₇W₇ oxide", "family": "amorphous oxide semiconductors", "design": {"base": "Sn", "second": "Al", "second_percent": 27, "third": "W", "third_percent": 7, "fourth": null, "fourth_percent": 0}, "nominal_atomic_percent": {"Al": 9.2, "O": 65.93, "Sn": 22.49, "W": 2.39}, "method": "One cell of this glass, which learned potentials quenched from the melt and DFT then relaxed. One cell's values scatter about the glass's. Springs kept the hot anions from pairing. So fast a quench leaves more disorder than a real glass has, and the composition may really crystallise or unmix. VASP then calculated the cells in r²SCAN+rVV10 at one k-point, without spin. A cell counts as relaxed if no force is over 0.15 eV/Å. A learned potential proposes how the ions follow a strain or a field, and directions in which it slides are pinned. That can leave one cell's modulus a fifth too high. The moduli are Voigt's averages, an upper bound. Neighbours are counted within 1.32 times the cation's usual distance to its three nearest anions, and their means are over the cations. The mean bond length averages each kind of bond's median. The formation energy is from the elements' crystals and molecules, whose runs had their own cutoff and k-meshes, with no correction. The electrons' responses are plain r²SCAN's. The spectrum is of independent electrons on a finer mesh, with the empty bands raised by HSE06's shift. Tauc's line is fitted where α is 30,000 to 200,000 per cm, and no gap is given where it ends well below the cells' lowest transitions. The index is at 633 nm, from ε∞ in a finite field, with that spectrum's dispersion.", "check_against_measurements": {"summary": "Against measurements on dense films and bulk glasses of oxides and oxynitrides, this method's mean error, and its root-mean-square error in a change, were: density 1% low and 5% (45 cases); Young's modulus 18% low and 21% (29 cases); index 1% high and 3% (34 cases); dielectric constant κ 3% low and 37% (76 cases); Tauc gap 13% low and 23% (31 cases, and 1 with no value). Over amorphous materials of all sorts, they were 1% high and 2% for 50 bond lengths, and 1% high and 13% for 53 coordination numbers. No formation energy or thermal conductivity was compared.", "properties": {"density": {"bar": "met", "least_change_taken_as_resolved": "12%"}, "Young's modulus": {"bar": "missed, with an error in a change of 21% (23% among films), against a bar of 11% and 64% for predicting no change", "least_change_taken_as_resolved": "26%"}, "refractive index": {"bar": "missed, with an error in a change of 4.1% among films, against a bar of 3.5% and 19% for predicting no change", "least_change_taken_as_resolved": "7%"}, "dielectric constant κ": {"bar": "missed, with an error in a change of 37% (45% among films), against a bar of 15% and 90% for predicting no change", "least_change_taken_as_resolved": "57%"}, "mean bond length": {"bar": "missed, with an error in a change of 2.7% among films, against a bar of 2% and 22% for predicting no change", "least_change_taken_as_resolved": "4%"}, "mean coordination number": {"bar": "missed, with an error in a change of 13% (15% among films), against a bar of 10% and 69% for predicting no change", "least_change_taken_as_resolved": "17%"}}}, "atoms_in_the_cell": {"Al": 10, "O": 67, "Sn": 23, "W": 2}, "density_g_per_cm3": 6.087, "youngs_modulus_gpa": 150.757, "mean_coordination": 5.686, "mean_bond_length_angstrom": 2.001, "formation_energy_ev_per_atom": -2.139, "bulk_modulus_gpa": 125.272, "shear_modulus_gpa": 58.009, "failures": [], "structure_from_the_learned_potential": {"cubic_cell_side_angstrom": 10.69, "positions_angstrom": {"Al": [[6.649, 4.617, 3.862], [8.438, 10.459, 5.952], [4.772, 2.783, 10.34], [7.736, 2.113, 4.785], [0.43, 7.324, 4.469], [4.707, 7.681, 8.246], [5.504, 10.651, 4.903], [4.441, 5.666, 10.188], [5.198, 7.336, 4.832], [6.5, 9.777, 9.227]], "O": [[2.855, 7.647, 7.816], [8.279, 5.648, 10.342], [3.137, 3.345, 4.49], [9.338, 7.68, 0.596], [0.576, 2.881, 2.477], [7.191, 0.331, 4.753], [8.242, 8.59, 5.476], [10.066, 10.325, 7.144], [2.288, 10.235, 7.094], [4.99, 4.604, 3.05], [0.684, 2.157, 7.432], [6.737, 0.938, 9.417], [6.892, 0.649, 1.825], [3.578, 4.121, 10.34], [6.046, 9.075, 0.266], [3.955, 7.363, 10.13], [0.929, 6.687, 9.536], [9.456, 0.943, 9.364], [4.047, 1.284, 9.743], [8.217, 1.596, 6.486], [0.217, 9.402, 9.965], [1.602, 8.055, 1.187], [3.91, 7.243, 3.412], [2.477, 5.175, 1.931], [6.175, 3.543, 9.486], [5.477, 9.037, 4.119], [8.921, 3.544, 8.19], [5.686, 2.86, 1.168], [1.684, 6.113, 4.841], [0.023, 5.403, 7.527], [9.608, 0.144, 1.635], [9.653, 6.128, 4.556], [5.898, 5.839, 0.516], [6.662, 6.404, 4.302], [3.329, 2.037, 7.378], [4.649, 0.647, 3.536], [6.289, 2.834, 4.1], [7.687, 5.792, 6.962], [8.647, 2.841, 0.328], [8.123, 4.01, 4.952], [3.207, 2.171, 1.603], [5.894, 3.124, 6.784], [2.561, 10.066, 9.59], [10.468, 5.421, 1.96], [9.032, 2.185, 3.519], [5.515, 7.842, 6.566], [7.305, 8.159, 2.226], [1.301, 1.899, 10.525], [2.557, 4.529, 7.011], [10.134, 8.178, 3.195], [1.385, 10.486, 2.071], [4.822, 5.812, 8.424], [8.209, 9.682, 10.113], [7.822, 4.705, 2.472], [4.82, 0.222, 6.478], [1.42, 1.097, 4.826], [0.435, 4.193, 10.236], [4.406, 5.774, 5.437], [9.881, 10.503, 4.656], [3.909, 9.826, 1.496], [0.426, 7.988, 6.17], [6.567, 7.81, 8.966], [7.648, 9.807, 7.632], [0.041, 3.776, 5.159], [1.715, 8.796, 4.282], [9.283, 7.935, 8.344], [4.839, 9.586, 8.551]], "Sn": [[10.231, 5.922, 0.058], [0.85, 9.998, 5.718], [10.687, 1.081, 3.22], [10.545, 2.622, 9.119], [9.268, 4.731, 6.432], [7.242, 7.408, 0.236], [4.682, 2.553, 2.985], [1.811, 3.606, 0.969], [1.579, 6.385, 6.946], [8.164, 0.926, 0.364], [2.172, 8.133, 9.816], [2.797, 8.733, 2.68], [5.885, 9.736, 2.173], [9.735, 4.144, 3.31], [7.504, 7.697, 7.146], [3.226, 5.302, 3.757], [10.506, 9.078, 1.412], [8.295, 7.464, 3.811], [1.727, 2.866, 5.925], [7.169, 4.175, 0.593], [4.568, 4.511, 6.977], [7.242, 2.424, 8.086], [2.667, 0.557, 0.507]], "W": [[9.556, 9.64, 8.775], [3.665, 0.345, 7.9]]}}, "structure_relaxed_by_dft": {"cubic_cell_side_angstrom": 10.659, "positions_angstrom": {"Al": [[6.636, 4.609, 3.844], [8.415, 10.415, 5.937], [4.678, 2.838, 10.412], [7.708, 2.092, 4.745], [0.465, 7.302, 4.496], [4.695, 7.67, 8.2], [5.477, 10.646, 4.903], [4.446, 5.69, 10.158], [5.183, 7.321, 4.831], [6.471, 9.73, 9.209]], "O": [[2.873, 7.693, 7.766], [8.217, 5.61, 10.173], [3.149, 3.343, 4.543], [9.362, 7.54, 0.594], [0.657, 2.843, 2.607], [7.175, 0.31, 4.721], [8.241, 8.536, 5.458], [10.038, 10.272, 7.134], [2.357, 10.249, 7.048], [4.968, 4.618, 3.073], [0.685, 2.056, 7.429], [6.723, 0.901, 9.398], [6.855, 0.65, 1.843], [3.531, 4.199, 10.349], [6.004, 9.034, 0.274], [3.971, 7.383, 10.094], [1.015, 6.724, 9.361], [9.416, 0.871, 9.355], [4.023, 1.344, 9.715], [8.173, 1.586, 6.46], [0.225, 9.326, 9.936], [1.643, 8.038, 1.159], [3.889, 7.246, 3.439], [2.437, 5.206, 2.024], [6.11, 3.511, 9.481], [5.459, 9.026, 4.105], [8.877, 3.474, 8.182], [5.693, 2.878, 1.207], [1.677, 6.085, 4.917], [10.543, 5.466, 7.543], [9.577, 0.095, 1.629], [9.673, 6.056, 4.427], [5.908, 5.848, 0.518], [6.646, 6.395, 4.285], [3.343, 2.111, 7.337], [4.566, 0.671, 3.575], [6.269, 2.821, 4.068], [7.645, 5.733, 6.923], [8.648, 2.817, 0.295], [8.098, 3.986, 4.907], [3.222, 2.278, 1.52], [5.891, 3.156, 6.745], [2.516, 10.14, 9.552], [10.49, 5.031, 1.582], [9.0, 2.168, 3.471], [5.518, 7.851, 6.539], [7.346, 8.16, 2.2], [1.175, 1.91, 10.609], [2.478, 4.53, 7.055], [10.156, 8.12, 3.176], [1.389, 10.457, 2.091], [4.798, 5.804, 8.389], [8.176, 9.586, 10.114], [7.836, 4.733, 2.448], [4.912, 0.307, 6.521], [1.421, 1.079, 4.831], [0.582, 4.218, 9.923], [4.401, 5.763, 5.472], [9.853, 10.449, 4.657], [3.897, 9.849, 1.491], [0.411, 7.973, 6.185], [6.538, 7.786, 8.93], [7.643, 9.761, 7.616], [0.025, 3.734, 5.188], [1.73, 8.77, 4.301], [9.241, 7.861, 8.357], [4.802, 9.573, 8.547]], "Sn": [[10.183, 5.862, 10.399], [0.865, 9.97, 5.731], [10.65, 1.042, 3.229], [10.509, 2.547, 9.103], [9.21, 4.625, 6.433], [7.253, 7.394, 0.214], [4.625, 2.575, 3.007], [1.645, 3.725, 1.012], [1.524, 6.385, 7.059], [8.128, 0.903, 0.387], [2.219, 8.191, 9.774], [2.797, 8.743, 2.683], [5.871, 9.691, 2.172], [9.729, 4.126, 3.278], [7.495, 7.638, 7.122], [3.214, 5.307, 3.82], [10.486, 8.998, 1.39], [8.293, 7.426, 3.785], [1.715, 2.833, 5.937], [7.165, 4.164, 0.574], [4.486, 4.456, 6.991], [7.167, 2.396, 8.068], [2.626, 0.622, 0.539]], "W": [[9.519, 9.593, 8.758], [3.694, 0.406, 7.903]]}}, "run_times": ["melt and quench on the learned potential PET-MAD-S 1.6 (with VASP's single points, to correct its pressure), 6 runs (98 to 102 atoms): 4,930 to 7,059 s each on 16 vCPUs (AMD EPYC).", "r²SCAN+rVV10 relaxation in VASP, 6 runs (98 to 102 atoms): 670 to 2,008 s each on 16 vCPUs (AMD EPYC).", "r²SCAN response to a field in VASP, 4 runs (98 to 102 atoms): 2,530 to 3,827 s each on 16 vCPUs (AMD EPYC).", "r²SCAN response to a field in VASP (again, by damped steps, as the Born charges had missed their sum rule) (102 atoms): 5,525 s on 16 vCPUs (AMD EPYC).", "r²SCAN+rVV10 force constants in VASP, 4 runs (98 to 102 atoms): 774 to 1,429 s each on 16 vCPUs (AMD EPYC).", "r²SCAN+rVV10 elastic constants in VASP, 6 runs (98 to 102 atoms): 1,413 to 1,825 s each on 16 vCPUs (AMD EPYC).", "HSE06 levels in VASP, 4 runs (98 to 102 atoms): 292 to 704 s each on 16 vCPUs (AMD EPYC).", "r²SCAN optical spectrum in VASP, 4 runs (98 to 102 atoms): 1,154 to 3,105 s each on 16 vCPUs (AMD EPYC)."]}